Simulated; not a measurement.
{"film": "amorphous In–Ga–Zn oxide (In:Ga:Zn = 1:3:2)", "defect": "two H in an oxygen vacancy", "method": "Plane-wave PAW DFT in VASP 6.6.1, with the potentials In_d, Ga_d_GW, Zn, O and H, at 450 eV, in a periodic amorphous cell of about 72 metal atoms, made self-consistent at the one k-point (¼, ¼, ¼). Each run begins with a rough one in PBEsol, which in a charged cell gives a BRMIX warning, as it starts from neutral atoms. Every run is a single point at a structure that r²SCAN relaxed in our DFT code, in a cell that a learned potential had quenched. A defect's structure is a minimum from a search about one site. It needn't be the lowest there, nor its charge the stable one. The cell has one defect for about 100 O, and a uniform background cancels any charge. Its O are matched to the perfect film's by the least movement, which also names any vacant site, and a distance from the defect is from the nearest of that site and its H. r²SCAN and LAK are meta-GGAs, and HSE06 is a screened hybrid. A shift is a core electron's binding energy, as XPS sees it, less its element's mean in the perfect cell. An initial-state shift has no hole, and is that of the depth of r²SCAN's 1s level, for the metals too. A shift with the hole comes from the cost in total energy of taking an electron from one atom's O 1s, In 3d, Ga 2p or Zn 2p shell and out of the cell, while the valence electrons relax, without spin, and the atoms and the other core electrons are held. That cost less the 1s level's depth is set against its mean over eight O, or two atoms of that metal, drawn at random from the perfect cell, and the difference is added to the initial-state shift. A defect's cell is aligned with the perfect one on the levels of the half of the atoms that lie furthest from the defect. The atoms described are any hydroxyl's O, the nearest metal to any H on metal and, where electrons are trapped, the nearby metal or pair of metals whose spheres gain most s electrons in r²SCAN. Beside an H, those must also match the metals that hold the electrons in our DFT code. If that leaves no O or no metal, the most changed one is added, which is that within 4 Å whose 1s level the defect moves most, up or down. In, Ga and Zn count as bonded to O within 2.65, 2.35 and 2.5 Å, and to H within 2.45, 2.2 and 2.25, and H to O within 1.3.", "film's_making": "The film is modelled by 8 cubic, periodic and stoichiometric cells of 168 atoms, with no surface and no hydrogen of their own. A learned potential cooled each from a melt, at 10 K/ps from 1,900 to 700 K, at no pressure. r²SCAN relaxed the cells to zero pressure, though a cube keeps a shear stress of about 1 GPa, and aged them: it put a vacancy (neutral, and +2) or a proton at each O, or a hydride beside each metal atom, relaxed, undid that and relaxed again, and kept any form that was over 0.04 eV lower with no O–O or metal–metal bond. A wider search can still find lower ones. A sputtered or ALD film isn't made so, and its structure may differ.", "known_errors": "An initial-state shift can have the wrong sign beside a defect: in our first 450 or so defects, r²SCAN's hole added 0.4 to 1.0 eV at a hydroxyl, and took 0.3 to 1.0 eV from a metal with trapped electrons, 0.2 ± 0.1 from a hydride's metal and 0.1 ± 0.2 from an O beside a vacancy. Beside a charged defect that was alone, with no free carriers, the shifts would be roughly 0.2 eV higher for each positive charge and lower for each negative one, which can be 100% of them, and that isn't added. The few drawn atoms leave the zero of the shifts with a hole unsure by about 0.04 eV, or 8% of a shift of 0.5 eV. In five defects' cells, a cutoff of 600 eV or four k-points moved r²SCAN's shifts by at most 0.01 eV, or 2% of their mean size. Between gases, such shifts were within about 5% of those of PySCF with all electrons, though each metal had only two or three gases. No larger cell was tried, and no second code has repeated a film.", "lab_check": "Against hydroxyls' measured O 1s shifts in eight crystalline hydroxides and oxyhydroxides, r²SCAN's were 14% (0.16 eV) off on average, mostly too small, which passes our bar of 25%. LAK's and HSE06's were 12% off. In amorphous InGaZnO₄, ZnGa₂O₄ and ZnAl₂O₄, seven separations of O 1s from a metal's line, less the same in that metal's own oxide, were 92% (0.23 eV) off in r²SCAN, which misses that bar, though the sources themselves scatter by 0.1 to 0.3 eV. The shifts of metal–metal bonds in GaSe and InSe had the right sign and were 33% too small, but are too few for a test. No shift at a vacancy or a hydride was checked.", "series": "XPS shifts: pairs of H in oxygen vacancies in amorphous In–Ga–Zn oxide (In:Ga:Zn = 1:3:2)", "cell": {"name": "cell 6, site 122", "atoms_with_no_defect": "In12 Ga36 Zn24 O96", "side_Å": 12.77, "film's_density_g/cm³": 5.48}, "charge": "0", "hydrogen_is": "two H on metals", "metals_about_the_vacant_site_in_the_perfect_film": "Ga2Zn2", "atoms_within_4_Å_of_the_defect_or_described_below,_by_their_numbers_in_this_cell,_xyz_in_Å": "the vacant site: 0.12 0.66 -0.54; H 167: 0.00 0.00 0.00; H 168: 0.32 1.71 -1.04; Ga 34: 1.79 1.76 -0.47; Ga 21: 0.06 -1.46 -0.72; Zn 50: -1.41 0.67 0.56; Zn 60: -0.93 1.57 -2.50; O 84: -0.41 -0.44 -2.45; O 135: 0.36 -1.96 1.27; O 108: 2.28 3.10 -1.76; O 94: -1.82 3.12 -1.60; O 115: 2.77 0.22 -0.10; O 81: -0.96 2.28 1.43; O 83: -1.92 -0.54 2.02; O 142: 0.36 1.98 -3.90; O 112: 2.03 2.94 0.98; O 120: -1.54 -2.36 -0.82; O 160: -2.83 0.53 -0.66; Ga 13: -1.60 3.54 0.28; Ga 42: 1.42 3.38 -3.39; O 137: 1.64 -2.41 -1.05; Ga 44: -0.30 -1.14 2.87; O 88: 0.71 0.41 3.15; Zn 69: -2.74 -1.81 0.68; Zn 66: -2.49 -0.59 -2.23; In 5: 2.49 -2.03 0.97; O 105: -0.50 4.89 -0.20; Zn 54: 0.59 2.28 2.51; Zn 48: 2.50 4.52 -0.33; Ga 24: 0.69 -0.67 -3.90; Zn 61: -1.08 4.97 -2.09; O 106: 0.43 4.91 -3.28; O 163: -2.70 1.16 -3.48", "atoms": [{"line": "O 1s of atom 137", "is": "the most changed O within 4 Å", "neighbours_(and_how_many_O_each_metal_has)": "Ga at 1.88 Å (4 O), Zn at 1.97 Å (4 O), In at 2.22 Å (6 O), Ga at 2.26 Å (5 O)", "from_the_defect_Å": 3.1, "in_the_perfect_film": "Ga at 1.88 Å (5 O), Zn at 1.93 Å (4 O), In at 2.21 Å (6 O)", "moved_from_there_Å": 0.14, "initial-state_shift_in_r²SCAN_eV": 0.2, "of_which_the_change_from_the_perfect_film_eV": 0.32, "shift_with_the_hole_eV": {"r²SCAN": -0.02, "LAK": -0.02, "HSE06": -0.04}}, {"line": "Ga 2p of atom 21", "is": "the nearest metal to an H on metal", "neighbours": "O at 1.84, 1.88, 2.05 and 2.08 Å; H at 1.63 Å; nearest metal Zn at 2.89 Å", "from_the_defect_Å": 1.63, "in_the_perfect_film": "O at 1.87, 1.88, 1.99, 2.01 and 2.01 Å; nearest metal In at 3.05 Å", "moved_from_there_Å": 0.2, "initial-state_shift_in_r²SCAN_eV": 0.14, "of_which_the_change_from_the_perfect_film_eV": 0.13, "shift_with_the_hole_eV": {"r²SCAN": -0.1, "LAK": -0.08, "HSE06": -0.09}}, {"line": "Ga 2p of atom 34", "is": "the nearest metal to an H on metal", "neighbours": "O at 1.86, 1.88 and 1.92 Å; H at 1.57 Å; nearest metal Zn at 2.85 Å", "from_the_defect_Å": 1.57, "in_the_perfect_film": "O at 1.84, 1.85, 1.87 and 1.87 Å; nearest metal Zn at 2.91 Å", "moved_from_there_Å": 0.35, "initial-state_shift_in_r²SCAN_eV": 0.39, "of_which_the_change_from_the_perfect_film_eV": 0.16, "shift_with_the_hole_eV": {"r²SCAN": 0.15, "LAK": 0.18, "HSE06": 0.19}}], "other_atoms_within_4_Å": {"columns": "the atom (and its neighbours), its distance from the defect in Å, its initial-state shift in r²SCAN, and the change in that from the perfect film, in eV", "rows": ["Zn 50 (3 O and 1 H, was 4 O) 1.66 0.32 0.32", "Zn 60 (4 O and 1 H, was 5 O) 1.93 0.44 0.14", "O 84 (Ga2Zn2) 2.26 0.43 0.20", "O 135 (InGa2Zn) 2.37 -0.43 -0.02", "O 108 (InGa2Zn, was Ga2Zn) 2.50 0.20 0.03", "O 94 (InGaZn2) 2.62 0.51 -0.07", "O 115 (InGa2) 2.72 0.13 0.01", "O 81 (GaZn2) 2.77 0.06 -0.23", "O 83 (Ga2Zn2) 2.84 0.49 0.08", "O 142 (Ga2Zn) 2.87 0.27 0.03", "O 112 (GaZn3) 2.92 0.23 -0.07", "O 120 (InGaZn2) 2.93 -0.19 0.15", "O 160 (GaZn2, was GaZn3) 2.96 -0.56 -0.13", "Ga 13 (4 O) 2.96 0.08 -0.13", "Ga 42 (4 O) 3.08 0.17 0.07", "Ga 44 (5 O) 3.10 0.10 0.09", "O 88 (InGaZn) 3.26 -0.13 -0.05", "Zn 69 (4 O, was 5 O) 3.35 0.12 0.16", "Zn 66 (5 O, was 4 O) 3.35 -0.22 -0.04", "In 5 (6 O) 3.35 -0.16 0.20", "O 105 (Ga2Zn) 3.38 0.03 -0.10", "Zn 54 (4 O) 3.44 0.27 0.08", "Zn 48 (4 O) 3.62 0.14 -0.11", "Ga 24 (4 O) 3.66 -0.03 0.06", "Zn 61 (4 O) 3.70 -0.08 -0.12", "O 106 (Ga2Zn) 3.90 0.40 0.00", "O 163 (InGaZn2) 3.92 0.02 -0.04"]}, "initial-state_shifts_in_r²SCAN_of_the_cell's_95_O": {"mean_change_from_the_perfect_film_of_the_16_within_4_Å_eV": 0.01, "greatest_eV": {"here": 0.85, "at_the_same_sites_in_the_perfect_film": 0.85}, "number_over_+0.8_eV": {"here": 1, "at_the_same_sites_in_the_perfect_film": 1}}, "mean_seconds_for_one_hole_on_16_vCPUs,_with_the_last_two_starting_from_r²SCAN's_orbitals": {"the start in PBEsol": 258, "r²SCAN": 414, "LAK": 377, "HSE06": 2654}, "run_times": ["r²SCAN ground state, with core levels and field gradients, in VASP, 2 runs (168 to 169 atoms): 547 to 1,169 s each on 16 vCPUs (AMD EPYC).", "single points with a core hole in r²SCAN, then LAK, then HSE06, in VASP, 3 runs (169 atoms): 2,981 to 4,733 s each on 16 vCPUs (AMD EPYC, Intel Xeon).", "LAK ground state, with core levels and field gradients, in VASP (169 atoms): 826 s on 16 vCPUs (AMD EPYC).", "HSE06 ground state, with core levels and field gradients, in VASP (169 atoms): 4,296 s on 16 vCPUs (AMD EPYC)."]}